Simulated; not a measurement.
{"formula": "BaSr2Ni", "space_group": "Pnna", "property": "orbital make-up of the electronic states", "method": {"name": "r²SCAN, with Löwdin's projections of the states", "program": "our DFT code", "known_error": "In our tests on 61 crystals, our DFT code and VASP agreed within 0.05 eV on a centre and 1 point on a share nine times in ten, but another choice of orbitals often changes a share by 10 to 60% of itself, and typically moves a centre by 0.1 eV, or by 0.3 for an early metal's d and 0.7 for a metal's p."}, "notes": ["Our DFT code projects the states on free atoms' orbitals, made orthogonal by Löwdin's method, and our own script averages over energy, so counts and shares are approximate.", "A shell's centre is the mean energy of the middle 80% of its filled states, over all its element's atoms, and its marks are the means around their 10% and 90% points. Its count includes its share of the bonds, so a formally empty shell has one too.", "Energies are from the Fermi level, and states are counted down to −12 eV, or −17 for Ba 5p. A shell may have gaps between its marks, so its centre is a mean and needn't be a level. Weight in a distant band can pull a mark far out, and the centre too.", "Densities of states are of both spins, and are converged to about 5%, except beside narrow peaks and in dips. Those at the Fermi level are averaged over about 0.1 eV, so beside a steep edge they take in its tail.", "The rest of the states lies in shells that aren't named, such as most elements' outer s, or in no orbital, as between the atoms. Most metals' empty p shells aren't projected on, so their neighbours' counts and shares take in part of that weight.", "The empty d shells of Ba and Sr are projected on for the shares, and not for the counts.", "The d shells of Ba and Sr are wide enough to take in part of the neighbours' states, so their weight at the Fermi level can be too high.", "These states are calculated without spin–orbit coupling, which would split Ba 5p."], "values": {"filled_shells": {"Ba 5p": {"electrons_per_atom": 6.0, "centre_eV": -14.26, "lower_mark_eV": -14.4, "upper_mark_eV": -14.1}, "Ni 3d": {"electrons_per_atom": 9.2, "centre_eV": -1.42, "lower_mark_eV": -1.6, "upper_mark_eV": -1.2}}, "states_at_the_fermi_level_per_eV_per_atom": 0.44, "mean_states_per_eV_per_atom_in_ranges_from_the_fermi_level": {"−1.5 to 0 eV": 1.7, "−0.3 to 0 eV": 0.47, "0 to 0.3 eV": 0.89, "0 to 1.5 eV": 1.31}, "shares_at_the_fermi_level_percent": {"Sr 4d": 41, "Ba 5d": 27, "Ni 3d": 5, "the rest": 27}, "states_at_the_fermi_level_per_eV_per_atom_of_its_element": {"Ba 5d": 0.47, "Sr 4d": 0.36, "Ni 3d": 0.084}}, "structure": {"cell": {"a": 7.54, "b": 7.19, "c": 13.037}, "sites": [["Ba", "4d", 0.0911, 0.25, 0.25], ["Sr", "8e", 0.0784, 0.2302, 0.5746], ["Ni", "4c", 0.25, 0, 0.4105]], "relaxed_in": "r²SCAN", "starting_structure": "a calculated one from the Alexandria database"}, "ground_state": {"method": "r²SCAN", "program": "our DFT code", "energy_above_hull_meV_per_atom": 79, "magnetic_order": "none"}, "notes_on_the_results": {"notes": ["Within 1.5 eV of the Fermi level the density of states, per eV and atom and averaged over about 0.1 eV, is highest (6.79) at −1.40 eV. It stays above half of that from −1.63 to −1.23 eV, which reaches beyond those 1.5 eV. Within 1.5 eV of the Fermi level it is lowest (0.38) at −0.05 eV."]}, "run_times": {"this_property": ["Our DFT code, r²SCAN single point with density of states, 2 runs (16 atoms, 75 k-points, 405-point k-mesh for the density of states): 51 s to 2.6 min each on 16 vCPUs.", "Of these, the runs added for the analysis of the shells (methods run: r²SCAN) used 42 vCPU-minutes.", "Of these, the runs added for the analysis of the Fermi level (methods run: r²SCAN) used 14 vCPU-minutes.", "A calculation may also rest on runs that weren't added for it."]}}